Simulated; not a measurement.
{"material": "amorphous Al₀.₅Zr₀.₅O₁.₅N₀.₁₇ on 4H-SiC", "family": "amorphous insulators on GaN and silicon carbide", "design": {"channel": "4H-SiC", "host": "Zr", "guest": "Al", "share": 0.5, "nitrogen": 0.1}, "what": "one cell of amorphous Al₀.₅Zr₀.₅O₁.₅N₀.₁₇", "formula": "Al21Zr21N7O63", "method": "Quenched from the melt with the learned potential PET-MAD, which also gave the vibrations, and relaxed with its cell in r²SCAN (our DFT code). The gap with vibrations is from one snapshot, so its difference from the gap at rest is noisy. A gap is at Γ. It passes over one filled level for every 20 anions, and up to as many empty ones that are spread over fewer than ten atoms. The optical permittivity is from r²SCAN in VASP.", "check_against_measurements": {"summary": "Barriers for holes were compared with 18 photoemission values from three groups, mostly of simple oxides on GaN. A change of insulator within one group's values was 0.63 eV off, against 1.03 eV for predicting no change, but among the metal oxides alone it was hardly better than predicting no change. Barriers for electrons failed the same check (1.6 eV off, no better than no change), and oxynitrides, the interface's own dipole and the other properties are unchecked.", "properties": {"barrier for holes": {"bar": "missed, with an error in a change of 0.63 eV, where 0.5 was allowed and predicting no change gives 1.03", "least_change_taken_as_resolved": "0.65 eV"}}, "failed": {"barrier for electrons": "an error in a change of 1.63 eV, against a bar of 0.50 and 1.60 for predicting no change"}}, "known_limit": "Against 12 measured cases on GaN and SiC, ten of this method's conduction edges were within about 0.8 eV, as often high as low. MgO's was about 3 eV too low, and that of an oxide of Al and Ti 1.5 eV too high. So a change in the barrier for electrons between insulators was no better than predicting none.", "caveats": ["By our own rule, a cell is partly crystallised if its cations' strongest Bragg peak is over half a perfect crystal's. Glassy ones have 0.15 to 0.4 of it, and some lie between.", "The hybrid's gaps of these glasses can miss those of real films by about 2 eV either way. Silica's is 9.9 eV against a measured 8.9 (Afanas'ev and Stesmans, 2000), and MgO's barriers on GaN are 2.3 eV for holes and 0.1 for electrons, against a measured 1.2 and 2.8 (Supardan and colleagues, 2019)."], "quench_ps": 13.8, "partly_crystallised": false, "density_g_cm3": 4.416, "optical_permittivity_zz": 4.038, "gap_ev": {"r2scan": 3.65, "hse06": 4.578, "dielectric_dependent_pbe0": 5.316, "dielectric_dependent_pbe0_with_vibrations": 5.307}, "cations": {"Al": {"anions_around": 4.524, "median_bond_angstrom": 1.809}, "Zr": {"anions_around": 6.762, "median_bond_angstrom": 2.169}}, "largest_force_left_ev_angstrom": 0.038, "structure_from_learned_potential": {"lattice_angstrom": [[11.067, 0.0, 0.0], [0.0, 11.067, 0.0], [0.0, 0.0, 11.067]], "sites_fractional": [["O", 0.5727, 0.9842, 0.0447], ["O", 0.5223, 0.3377, 0.3153], ["O", 0.8408, 0.359, 0.4676], ["O", 0.2394, 0.2638, 0.1406], ["Al", 0.3022, 0.4452, 0.7567], ["Al", 0.9574, 0.5782, 0.658], ["Al", 0.0206, 0.1785, 0.7678], ["Zr", 0.8905, 0.4635, 0.1384], ["O", 0.2829, 0.3809, 0.9061], ["O", 0.5239, 0.8278, 0.8776], ["N", 0.7851, 0.1345, 0.368], ["Zr", 0.8363, 0.5579, 0.4243], ["O", 0.6662, 0.8365, 0.1979], ["O", 0.7948, 0.8811, 0.6457], ["O", 0.9275, 0.5036, 0.7974], ["Zr", 0.9597, 0.0906, 0.2393], ["Al", 0.8911, 0.2139, 0.5236], ["O", 0.701, 0.6555, 0.8203], ["N", 0.8141, 0.0517, 0.1059], ["Al", 0.3788, 0.1694, 0.6683], ["O", 0.1607, 0.9218, 0.6088], ["Al", 0.6626, 0.2689, 0.6537], ["O", 0.6324, 0.2046, 0.1773], ["Al", 0.4241, 0.9623, 0.1096], ["O", 0.28, 0.6055, 0.2512], ["O", 0.5435, 0.4661, 0.9023], ["Al", 0.2273, 0.9583, 0.763], ["O", 0.2168, 0.1659, 0.5862], ["O", 0.4773, 0.2656, 0.984], ["O", 0.7502, 0.4767, 0.2808], ["O", 0.7651, 0.7245, 0.4192], ["O", 0.3855, 0.8197, 0.1505], ["O", 0.7701, 0.1514, 0.6266], ["Al", 0.2062, 0.838, 0.4676], ["O", 0.1092, 0.7633, 0.3604], ["O", 0.4649, 0.0466, 0.245], ["N", 0.8889, 0.7889, 0.0386], ["O", 0.5709, 0.7677, 0.6379], ["O", 0.0351, 0.4645, 0.0232], ["Zr", 0.4457, 0.66, 0.1816], ["Zr", 0.186, 0.1918, 0.9814], ["Zr", 0.4269, 0.6888, 0.5407], ["O", 0.6328, 0.9367, 0.4071], ["Zr", 0.3786, 0.0358, 0.4054], ["O", 0.5826, 0.6699, 0.0496], ["N", 0.8853, 0.9231, 0.3144], ["O", 0.1107, 0.6926, 0.0973], ["O", 0.1981, 0.9953, 0.3961], ["Zr", 0.2164, 0.7001, 0.7301], ["O", 0.6905, 0.2028, 0.9284], ["Zr", 0.6902, 0.8188, 0.0119], ["Al", 0.0665, 0.4471, 0.8585], ["Zr", 0.1368, 0.5759, 0.3758], ["O", 0.7853, 0.4786, 0.999], ["O", 0.4521, 0.1435, 0.5279], ["O", 0.3533, 0.8185, 0.694], ["O", 0.4282, 0.5184, 0.492], ["Zr", 0.9821, 0.7955, 0.215], ["Al", 0.1216, 0.0553, 0.5236], ["O", 0.0629, 0.2901, 0.8697], ["Zr", 0.4238, 0.3452, 0.4682], ["Zr", 0.1979, 0.5397, 0.0884], ["O", 0.4086, 0.4289, 0.1444], ["Al", 0.7262, 0.7351, 0.6739], ["O", 0.8055, 0.6082, 0.6134], ["O", 0.1484, 0.4487, 0.7022], ["O", 0.1457, 0.0884, 0.8176], ["Zr", 0.8119, 0.9645, 0.4722], ["O", 0.965, 0.0649, 0.5227], ["N", 0.3797, 0.0361, 0.7675], ["O", 0.2333, 0.6823, 0.533], ["Zr", 0.9335, 0.9838, 0.9827], ["Al", 0.7717, 0.011, 0.7495], ["O", 0.7776, 0.9215, 0.8867], ["O", 0.7112, 0.3813, 0.7621], ["Al", 0.7555, 0.2033, 0.0703], ["O", 0.3708, 0.8586, 0.4554], ["O", 0.2056, 0.3905, 0.4494], ["O", 0.3414, 0.3293, 0.6533], ["Al", 0.7729, 0.5078, 0.8418], ["Al", 0.1606, 0.3245, 0.5912], ["Zr", 0.5101, 0.0904, 0.8963], ["Al", 0.4155, 0.4251, 0.9876], ["Al", 0.1798, 0.3004, 0.2987], ["Al", 0.4923, 0.8955, 0.7315], ["O", 0.6099, 0.0083, 0.7529], ["O", 0.0057, 0.5471, 0.5088], ["O", 0.1574, 0.5847, 0.8846], ["Zr", 0.6772, 0.024, 0.2375], ["Al", 0.6028, 0.3234, 0.8716], ["O", 0.0607, 0.2042, 0.3392], ["O", 0.6088, 0.3276, 0.518], ["Zr", 0.0365, 0.724, 0.9231], ["N", 0.158, 0.8384, 0.8624], ["N", 0.3768, 0.5896, 0.7382], ["O", 0.532, 0.2346, 0.7515], ["O", 0.0095, 0.2636, 0.6287], ["Al", 0.6421, 0.7863, 0.3473], ["O", 0.3666, 0.5937, 0.0046], ["O", 0.0477, 0.9466, 0.1443], ["O", 0.0359, 0.1406, 0.0535], ["O", 0.9516, 0.601, 0.2793], ["Zr", 0.4343, 0.2507, 0.1791], ["O", 0.5171, 0.6917, 0.3542], ["O", 0.3483, 0.0708, 0.0222], ["Zr", 0.7039, 0.3065, 0.3452], ["Zr", 0.5011, 0.6482, 0.8709], ["O", 0.9065, 0.0807, 0.8123], ["O", 0.0275, 0.7011, 0.7215], ["O", 0.3266, 0.224, 0.3416], ["O", 0.1161, 0.4427, 0.2415], ["O", 0.8564, 0.2883, 0.1644]]}, "structure_after_r2scan": {"lattice_angstrom": [[11.054, 0.021, 0.051], [0.021, 11.134, -0.073], [0.051, -0.073, 10.964]], "sites_fractional": [["O", 0.5738, 0.9839, 0.0448], ["O", 0.5211, 0.3377, 0.312], ["O", 0.8408, 0.3589, 0.4666], ["O", 0.2339, 0.2606, 0.1423], ["Al", 0.3003, 0.447, 0.7577], ["Al", 0.958, 0.5773, 0.659], ["Al", 0.019, 0.1772, 0.7664], ["Zr", 0.885, 0.466, 0.1361], ["O", 0.2828, 0.3817, 0.9083], ["O", 0.5247, 0.826, 0.8773], ["N", 0.7889, 0.1357, 0.3665], ["Zr", 0.8355, 0.5578, 0.4251], ["O", 0.6684, 0.8374, 0.1977], ["O", 0.7952, 0.88, 0.6467], ["O", 0.9269, 0.5024, 0.797], ["Zr", 0.9611, 0.085, 0.2417], ["Al", 0.8965, 0.2132, 0.5133], ["O", 0.7005, 0.6583, 0.8208], ["N", 0.8163, 0.0521, 0.1084], ["Al", 0.3873, 0.1698, 0.6695], ["O", 0.1612, 0.9217, 0.6084], ["Al", 0.6664, 0.2692, 0.6494], ["O", 0.6314, 0.2012, 0.1768], ["Al", 0.4251, 0.9649, 0.1112], ["O", 0.2804, 0.6079, 0.2527], ["O", 0.5426, 0.467, 0.8983], ["Al", 0.2299, 0.9577, 0.7625], ["O", 0.2235, 0.1614, 0.5775], ["O", 0.4809, 0.2694, 0.9838], ["O", 0.7464, 0.4779, 0.2827], ["O", 0.7631, 0.7232, 0.422], ["O", 0.3829, 0.824, 0.1491], ["O", 0.7719, 0.1503, 0.6245], ["Al", 0.206, 0.8385, 0.4652], ["O", 0.1072, 0.7608, 0.3625], ["O", 0.4643, 0.0466, 0.2486], ["N", 0.8884, 0.7874, 0.037], ["O", 0.5709, 0.7692, 0.6362], ["O", 0.0342, 0.4635, 0.0241], ["Zr", 0.4426, 0.6663, 0.1823], ["Zr", 0.1838, 0.1925, 0.9801], ["Zr", 0.4276, 0.6912, 0.538], ["O", 0.6351, 0.9379, 0.408], ["Zr", 0.3713, 0.0408, 0.4082], ["O", 0.5803, 0.6706, 0.0504], ["N", 0.8882, 0.9215, 0.3183], ["O", 0.111, 0.688, 0.0998], ["O", 0.192, 0.9922, 0.3915], ["Zr", 0.2156, 0.7022, 0.7299], ["O", 0.6927, 0.2034, 0.9273], ["Zr", 0.6913, 0.8154, 0.0102], ["Al", 0.0646, 0.4454, 0.8583], ["Zr", 0.1385, 0.5755, 0.377], ["O", 0.781, 0.4827, 0.9968], ["O", 0.4577, 0.145, 0.5257], ["O", 0.3515, 0.8222, 0.698], ["O", 0.4315, 0.52, 0.4903], ["Zr", 0.9824, 0.793, 0.2172], ["Al", 0.1208, 0.053, 0.5241], ["O", 0.0601, 0.2891, 0.8702], ["Zr", 0.4246, 0.3477, 0.4676], ["Zr", 0.1992, 0.5343, 0.0888], ["O", 0.3966, 0.4255, 0.1451], ["Al", 0.7258, 0.736, 0.6727], ["O", 0.806, 0.6075, 0.616], ["O", 0.1473, 0.4442, 0.7027], ["O", 0.1467, 0.0895, 0.8137], ["Zr", 0.8107, 0.9662, 0.4757], ["O", 0.9653, 0.0618, 0.5247], ["N", 0.382, 0.038, 0.7694], ["O", 0.2351, 0.6839, 0.5317], ["Zr", 0.9334, 0.9806, 0.9816], ["Al", 0.7724, 0.0111, 0.7509], ["O", 0.7771, 0.9223, 0.8881], ["O", 0.7128, 0.3816, 0.7598], ["Al", 0.7565, 0.2011, 0.0704], ["O", 0.3697, 0.8627, 0.4564], ["O", 0.2077, 0.3909, 0.4509], ["O", 0.3406, 0.3272, 0.6555], ["Al", 0.7714, 0.5104, 0.8387], ["Al", 0.1647, 0.3195, 0.591], ["Zr", 0.5137, 0.0927, 0.8985], ["Al", 0.4167, 0.4256, 0.9881], ["Al", 0.1761, 0.2999, 0.3019], ["Al", 0.4929, 0.8967, 0.7328], ["O", 0.6112, 0.0079, 0.7533], ["O", 0.0056, 0.5472, 0.5085], ["O", 0.1581, 0.582, 0.8837], ["Zr", 0.676, 0.0246, 0.2388], ["Al", 0.6055, 0.3243, 0.8709], ["O", 0.0539, 0.2076, 0.3464], ["O", 0.6092, 0.3294, 0.5162], ["Zr", 0.0389, 0.7225, 0.9271], ["N", 0.1556, 0.8411, 0.8647], ["N", 0.375, 0.5914, 0.7361], ["O", 0.5357, 0.2343, 0.7492], ["O", 0.0135, 0.2592, 0.6257], ["Al", 0.6441, 0.7881, 0.3479], ["O", 0.3668, 0.5927, 0.0056], ["O", 0.0472, 0.9412, 0.1423], ["O", 0.0372, 0.135, 0.0543], ["O", 0.9489, 0.5999, 0.2774], ["Zr", 0.4304, 0.2491, 0.1779], ["O", 0.5175, 0.6962, 0.3539], ["O", 0.3538, 0.0777, 0.0261], ["Zr", 0.7041, 0.3072, 0.3424], ["Zr", 0.4978, 0.6486, 0.8709], ["O", 0.9071, 0.079, 0.8129], ["O", 0.0277, 0.6993, 0.7236], ["O", 0.3241, 0.2249, 0.3419], ["O", 0.1189, 0.4424, 0.2439], ["O", 0.8518, 0.2927, 0.1615]]}, "run_times": ["r²SCAN and HSE06 on the channel's crystal in our DFT code (8 atoms): 8 s on 16 vCPUs (Intel Xeon).", "melt, quench and vibrations of the glass with PET-MAD, 6 runs (112 atoms): 887 to 1,583 s each on 4 vCPUs (AMD EPYC, Intel Xeon).", "r²SCAN relaxation of the glass in our DFT code, 6 runs (112 atoms): 114 to 957 s each on 16 vCPUs (AMD EPYC).", "levels of the glass in our DFT code, once with HSE06 and twice with dielectric-dependent PBE0, 6 runs (112 atoms): 192 to 459 s each on 16 vCPUs (AMD EPYC, Intel Xeon).", "melt and quench of the insulator on the channel with PET-MAD, 10 runs (286 atoms): 1,195 to 3,772 s each on 16 vCPUs (AMD EPYC).", "r²SCAN relaxation of the stack in our DFT code, 10 runs (382 atoms): 178 to 679 s each on 16 vCPUs (AMD EPYC, Intel Xeon)."]}